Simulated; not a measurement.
{"formula": "DyPd2Ge", "space_group": "Pnma", "property": "orbital make-up of the electronic states", "method": {"name": "r²SCAN, with Löwdin's projections of the states", "program": "our DFT code", "known_error": "In our tests on 61 crystals, our DFT code and VASP agreed within 0.05 eV on a centre and 1 point on a share nine times in ten, but another choice of orbitals often changes a share by 10 to 60% of itself, and typically moves a centre by 0.1 eV, or by 0.3 for an early metal's d and 0.7 for a metal's p."}, "notes": ["Our DFT code projects the states on free atoms' orbitals, made orthogonal by Löwdin's method, and our own script averages over energy, so counts and shares are approximate.", "A shell's centre is the mean energy of the middle 80% of its filled states, over all its element's atoms, and its marks are the means around their 10% and 90% points. Its count includes its share of the bonds, so a formally empty shell has one too.", "Energies are from the Fermi level, and states are counted down to −12 eV, or −17 for Dy 5d, Ge 4s and Ge 4p. A shell may have gaps between its marks, so its centre is a mean and needn't be a level. Weight in a distant band can pull a mark far out, and the centre too.", "Densities of states are of both spins, and are converged to about 5%, except beside narrow peaks and in dips. Those at the Fermi level are averaged over about 0.1 eV, so beside a steep edge they take in its tail.", "The rest of the states lies in shells that aren't named, such as most elements' outer s, or in no orbital, as between the atoms. Most metals' empty p shells aren't projected on, so their neighbours' counts and shares take in part of that weight.", "The d shell of Dy is wide enough to take in part of the neighbours' states, so its weight in the filled states and at the Fermi level can be too high.", "The remaining notes are on the crystal's structure and ground state.", "Dy is calculated as trivalent, with its 4f electrons held in the core, so their moment and levels are left out. Its PAW file is pslibrary's, regenerated with an added f projector that was set by agreement with VASP."], "values": {"filled_shells": {"Dy 5d": {"electrons_per_atom": 2.0, "centre_eV": -2.87, "lower_mark_eV": -6.8, "upper_mark_eV": -0.5}, "Pd 4d": {"electrons_per_atom": 9.3, "centre_eV": -3.57, "lower_mark_eV": -5.1, "upper_mark_eV": -2.1}, "Ge 4s": {"electrons_per_atom": 1.3, "centre_eV": -9.48, "lower_mark_eV": -10.4, "upper_mark_eV": -3.9}, "Ge 4p": {"electrons_per_atom": 3.0, "centre_eV": -3.56, "lower_mark_eV": -5.8, "upper_mark_eV": -0.7}}, "states_at_the_fermi_level_per_eV_per_atom": 0.32, "mean_states_per_eV_per_atom_in_ranges_from_the_fermi_level": {"−1.5 to 0 eV": 0.43, "−0.3 to 0 eV": 0.3, "0 to 0.3 eV": 0.42, "0 to 1.5 eV": 0.45}, "shares_at_the_fermi_level_percent": {"Dy 5d": 32, "Ge 4p": 27, "Pd 4d": 24, "Ge 4s": 1, "the rest": 16}, "states_at_the_fermi_level_per_eV_per_atom_of_its_element": {"Dy 5d": 0.41, "Pd 4d": 0.15, "Ge 4s": 0.016, "Ge 4p": 0.34}}, "structure": {"cell": {"a": 7.355, "b": 7.065, "c": 5.572}, "sites": [["Dy", "4c", 0.0286, 0.25, 0.1468], ["Pd", "8d", 0.182, 0.0514, 0.5865], ["Ge", "4c", 0.3794, 0.25, 0.8546]], "relaxed_in": "r²SCAN", "starting_structure": "a calculated one from the Materials Project"}, "ground_state": {"method": "r²SCAN", "program": "our DFT code", "energy_above_hull_meV_per_atom": 0, "magnetic_order_without_4f_moments": "none"}, "notes_on_the_results": {"notes": ["Within 1.5 eV of the Fermi level the density of states, per eV and atom and averaged over about 0.1 eV, is highest (0.56) at −0.75 eV. Within 1.5 eV of the Fermi level it is lowest (0.29) at −0.10 eV."]}, "run_times": {"this_property": ["Our DFT code, r²SCAN single point with density of states (16 atoms, 175 k-points, 1,080-point k-mesh for the density of states): 61 s on 16 vCPUs (AMD EPYC)."]}}